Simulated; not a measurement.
{"formula": "YNiC2", "space_group": "Amm2", "property": "relaxed structure and ground state", "method": {"name": "BLYP", "program": "dft", "in_general": "The crystal is relaxed with density functional theory in a plane-wave PAW code, using BLYP, a GGA functional, with spin. DFT starts from a learned potential's guess (PET-MAD or PET-OMat) where that lies near the starting structure, and from the starting structure too where the guess goes far. A few collinear magnetic orders are tried wherever a moment survives, and the relaxation keeps the starting symmetry unless such an order lowers it. All this is at 0 K, for perfectly ordered crystals, without zero-point energy, spin–orbit coupling, a Hubbard U or long-range dispersion forces."}, "structure": {"cell": {"a": 3.682, "b": 4.55, "c": 6.1}, "sites": [["Y", "2a", 0, 0, 0], ["Ni", "2b", 0.5, 0, 0.3861], ["C", "4e", 0.5, 0.1496, 0.6994]], "relaxed_in": "BLYP", "starting_structure": "a calculated one from the Materials Project", "before_relaxation": {"space_group": "Amm2", "cell": {"a": 3.611, "b": 4.486, "c": 5.982}, "sites": [["Y", "2a", 0, 0, 0], ["Ni", "2b", 0.5, 0, 0.3897], ["C", "4e", 0.5, 0.1526, 0.6999]]}}, "values": {"volume_Å3_per_atom": 12.78, "density_g_per_cm3": 5.58, "formation_energy_eV_per_atom": -0.352, "band_gap_eV": 0.0, "magnetic_order": "none"}, "notes_on_the_results": {"notes": ["Relaxed YNiC₂: space group Amm2, 4 atoms in the primitive cell, 12.78 Å³ per atom, 5.58 g/cm³", "Neighbours: Y has 8 C (4 at 2.69 and 4 at 2.72 Å) and 6 Ni (2 at 2.99 and 4 at 3.01 Å). Ni has 4 C (2 at 1.96 and 2 at 2.03 Å) and 6 Y (2 at 2.99 and 4 at 3.01 Å). C has 1 C at 1.36 Å, 2 Ni at 1.96 and 2.03 Å and 4 Y (2 at 2.69 and 2 at 2.72 Å). The shortest Y–Y distance is 3.68 Å and Ni–Ni 3.68 Å.", "Formation energy: −0.352 eV per atom, from hcp Y (space group P6_3/mmc), ferromagnetic fcc Ni (space group Fm-3m) and graphite (space group P6_3/mmc).", "Magnetism: no moments. No lower state came from starting with parallel spins.", "Band gap (BLYP): none, so it is a metal. The density of states at the Fermi level, averaged over about 0.1 eV, is 0.33 per eV per atom."]}, "run_times": {"this_calculation": ["BLYP single point, 4 runs (4 atoms): from 5 s (640 k-points, light settings) to 13 s (640 k-points, spin-polarised, light settings) on 4 vCPUs, summing to 36 s.", "BLYP relaxation (4 atoms, 800 k-points, 6 steps): 32 s on 4 vCPUs (Intel Xeon).", "BLYP relaxation (4 atoms, 4,050 k-points, 4 steps): 19 s on 16 vCPUs (AMD EPYC).", "BLYP single point with band energies (4 atoms, 900 k-points, bands at 662 k-points): 14 s on 4 vCPUs (Intel Xeon).", "Together these used 11 vCPU-minutes."]}}